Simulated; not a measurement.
{"fragment": "TaBr5", "formula": "TaBr5", "covered_by": "Br*, 10 in the cell, or 6.5 a nm²", "face": "TaSi₂(10-12)", "about": "Part of a network of reactions for the thermal atomic layer deposition of TaSi2 on itself. The slab was cut from the crystal at rev-vdW-DF2's lattice (a = 4.800, c = 6.586 Å), and is 7.6 Å thick, with its lowest 52% of atoms held and Si outermost. In rev-vdW-DF2 it had the lowest surface energy of 24 endings of 6 low-index faces that aren't polar, each in its smallest cell, at chemical potentials midway between those of the film's equilibria with its two neighbouring solids. In rev-vdW-DF2's tests of this slab with Cl, CO and an adatom, a finer k-mesh than the energies' moved an energy of adsorption by up to 0.009 eV (0.6%), a wider cell (where the site was the same) by 0.01 eV (0.7%), and more held layers by 0.06 eV (3.8%), where the percentages are of those energies' mean size.", "method": "Plane-wave PAW DFT in our DFT code. rev-vdW-DF2 made the structures and vibrations, from starts that learned potentials proposed, and r²SCAN+rVV10, optB88-vdW and RPBE are single points on those structures. optB88-vdW is close kin to rev-vdW-DF2, so their agreement shows little. RPBE has no dispersion, so it binds large fragments too weakly, to the slab and to each other. A star marks what is adsorbed. Energies are electronic, with no zero-point energy unless they say so. PET-MAD ran with D3 dispersion. The slab is Ta27Si60, with its lowest 45 atoms held, in a cell of 1.53 nm² by 27.5 Å, with a dipole correction. Its k-mesh is 2×2 shifted for structures and 3×3 shifted for energies, which are extrapolated from a Gaussian smearing of 0.2 eV. Each energy had a search for lower electronic states. rev-vdW-DF2's also tested for a magnet, and the other methods have spin only where it found one. In a bond or a structure the slab's atoms are marked (s) and the layer's (l), and z is from the slab's highest atom under the layer alone. Atoms count as bonded within 1.22 times the sum of their covalent radii plus 0.1 Å, and hollows of different stacking aren't told apart. Wavenumbers are with the slab held still, so by the reduced mass the stretch of a bond to one of its atoms is too low, by up to about half where that atom is much the lighter. The layer is held still too, so the stretch of a heavy atom's bond to one of its light atoms can be several times too low. The layer's copies are spectators, and whatever the equation names is added to them. Every structure has that same count, which stay whole on the slab but are arranged anew, and its energy is taken against the layer alone, as its own search arranged it, which needn't be the lowest way. What is added can squeeze the spectators into the rest of a small cell, which can cost more than on a wide face at this coverage. Only a metal atom that is added, bare or in a complex, may bond to spectators, and not if one of its ligands is their like. Any other bond to one counts as another species, and so as another step. Whether such a layer would form, or last at a process's temperature, isn't tested here.", "the_layer_alone_in_rev-vdW-DF2": {"copies_by_their_bonds": {"Br to 1 Si and 1 Ta": 6, "Br to 1 Si": 4}}, "known_errors": ["Against 9 binding energies of H, O and small molecules on Ru, Rh and Ir, derived from measurements, the mean absolute error was 0.33 eV (29% of the mean size) in rev-vdW-DF2, 0.49 (43%) in r²SCAN+rVV10, 0.33 (29%) in optB88-vdW and 0.29 (25%) in RPBE. In rev-vdW-DF2, all of them were too strong. RPBE's error is mostly that of NH₃ and two alkanes, which it binds too weakly or not at all. In rev-vdW-DF2, 7 differences between them of over 0.2 eV (0.61 on average) were 25% off, and 100% had the right sign. So rev-vdW-DF2 missed our pass mark (0.2 eV and 25%, with differences under 50% off and 85% right in sign). Trends between faces are barely tested. No measured case had a halogen, a precursor or a large ligand, or was on Mo or a compound.", "In all 26 whole reactions that were checked against tabulated enthalpies (of metal halides, carbonyls and RuO₄), all four methods put the way from the gaseous precursor to the film too far uphill, by a mean 1.6 to 1.9 eV a molecule (47% to 57% of the mean size). Their spread doesn't show this error, and how it's shared among the steps is unknown.", "That check is of clean faces. Among spectators only two values were checked, water's binding among O on Ru and CO's barrier to burning among O on Rh (with 0.44 of a layer, against the measured 0.5), and the mean absolute error was 0.18 eV (20% of the mean size) in rev-vdW-DF2, 0.33 (37%) in r²SCAN+rVV10, 0.18 (21%) in optB88-vdW and 0.27 (30%) in RPBE. These are too few for a pass.", "A lower arrangement may exist. A fragment that is no step's reactant has seldom had such a start.", "Of 161 random states and tops on covered faces, a search twice as long from another seed found one lower by over 0.1 eV for 29 (18%), by 1.12 eV at most, and only a higher one for 25. It found one for 1 of the 2 that had none.", "In 14 random cases with no spin in the narrower cells, VASP's r²SCAN+rVV10 gave the saddles' heights over their two ends within 0.008 eV of this program's on average (1.0% of their mean size), and 0.04 eV at worst."], "search": "The learned potential PET-MAD relaxed 112 starts, and then 96 changes to the lowest. The starts brought the free molecule down onto the layer or into a hole in it, or took its poses from the clean face, so a lower form may lie behind a barrier. One more had DFT's state on the clean face, held while the spectators settled. Some were set aside, as it bonded to a spectator (9 starts); a spectator rose out of contact with the slab (3 starts); one of the slab's atoms left its site (2 starts); two spectators came within bonding distance (2 starts); it broke up (1 start). Another learned potential relaxed the lowest again. DFT relaxed 6 of the proposed structures.", "reaction": "TaBr5(g) → TaBr5*", "its_energy_eV": {"covered": {"rev-vdW-DF2": -0.48, "r²SCAN+rVV10": -0.55, "optB88-vdW": -0.68, "RPBE": 0.42, "range": "1.10 eV, 207% of their mean size (0.20 eV without RPBE)", "signs": "differ, but only by RPBE's"}, "clean": {"rev-vdW-DF2": -2.17, "r²SCAN+rVV10": -2.22, "optB88-vdW": -1.99, "RPBE": -0.33}}, "rise_from_the_clean_face_eV": {"rev-vdW-DF2": 1.69, "r²SCAN+rVV10": 1.67, "optB88-vdW": 1.31, "RPBE": 0.75, "range": "0.94 eV, 69% of their mean size (0.38 eV without RPBE)", "signs": "agree"}, "in_rev-vdW-DF2": {"bonded": "it lies clear of the slab", "bonded_on_the_clean_face": "Ta to 4 Si and 2 Ta; Br to 1 Si (×2); Br to 1 Ta (×2)", "bonds_to_the_slab_Å": "none, and the nearest contact is 4.76 Å", "own_bonds_Å": {"Ta1–Br2": 2.48, "Ta1–Br3": 2.48, "Ta1–Br4": 2.47, "Ta1–Br5": 2.49, "Ta1–Br6": 2.39}, "bader_charge_e": -0.0, "bader_charges_e": {"Ta1": 2.11, "Br2": -0.44, "Br3": -0.44, "Br4": -0.43, "Br5": -0.45, "Br6": -0.36}, "work_function_eV": {"the_layer_alone": 5.16, "with_it": 4.96}, "wavenumbers_cm-1": "6 10 16 20 25 31 33 74 84 91 102 106 130 184 230 244 245 278", "to_the_nearest_spectators_Å": ["Ta1–Br(l) 3.59", "Br2–Br(l) 3.75", "Br5–Br(l) 3.83"], "structure_Å": "Ta1 0.00 0.00 5.08; Br2 -2.04 -1.17 4.27; Br3 2.19 1.04 4.59; Br4 1.14 -2.19 4.97; Br5 -1.04 2.10 4.24; Br6 -0.31 0.25 7.43; Br(l) 0.65 -0.38 1.57; Br(l) -2.87 0.74 1.15; Br(l) 0.07 4.11 1.18"}, "notes": ["TaBr5* is bound differently on the clean face (Ta to 4 Si and 2 Ta; Br to 1 Si (×2); Br to 1 Ta (×2)), so the two faces' values are of unlike states."], "doubts": ["Some of these results are doubtful; see the notes after them."], "notes_on_the_results": {"doubts": ["In rev-vdW-DF2 1 of 4 starts of TaBr5* on the clean face didn't stay as they were. The lowest of those became TaBr4* + Br*, 0.38 eV above the given state, which may be short-lived."]}, "run_times": ["a search for a fragment's layers with the learned potential PET-MAD (109 atoms): 3,110 s on 16 vCPUs (AMD EPYC).", "anneals by molecular dynamics, and relaxations with a learned potential, and not DFT (97 atoms): 103 s on one shared H100.", "relaxations with a learned potential, and not DFT, 2 runs (97 to 103 atoms): 1 s each on one shared H100.", "rev-vdW-DF2 relaxation of a slab in our DFT code, 10 runs (97 to 103 atoms): 126 to 775 s each on 16 vCPUs (AMD EPYC, Intel Xeon).", "rev-vdW-DF2 single point on a slab in our DFT code, with a search for lower electronic states, 4 runs (97 to 103 atoms): 44 to 470 s each on 16 vCPUs (AMD EPYC, Intel Xeon).", "a search for a fragment's poses with the learned potential PET-MAD (93 atoms): 1,384 s on 16 vCPUs (AMD EPYC).", "a search for a fragment's poses among spectators with the learned potential PET-MAD (103 atoms): 2,071 s on 16 vCPUs (Intel Xeon).", "a search for spectators' places around a held fragment with the learned potential PET-MAD (103 atoms): 251 s on 16 vCPUs (AMD EPYC).", "r²SCAN+rVV10 single point on a slab in our DFT code, with a search for lower electronic states, 2 runs (97 to 103 atoms): 329 to 391 s each on 16 vCPUs (AMD EPYC, Intel Xeon).", "optB88-vdW single point on a slab in our DFT code, with a search for lower electronic states, 2 runs (97 to 103 atoms): 82 to 124 s each on 16 vCPUs (AMD EPYC).", "RPBE single point on a slab in our DFT code, with a search for lower electronic states, 2 runs (97 to 103 atoms): 65 to 177 s each on 16 vCPUs (AMD EPYC, Intel Xeon).", "rev-vdW-DF2 force constants of an adsorbate by finite differences in our DFT code (103 atoms): 1,037 s on 16 vCPUs (Intel Xeon)."]}